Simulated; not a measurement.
{"formula": "Mg2TaN3", "space_group": "C2/c", "property": "surface energy and band edges", "of": {"face": "(1 1 0)", "termination": "MgN, with Mg at 0.76 Å beneath it as cut"}, "method": {"name": "r²SCAN on a slab, with HSE06 for the band edges that are marked so", "program": "dft", "known_error": "In our tests on ten faces, ionisation energies were on average 0.4 eV off in HSE06 and 0.8 in r²SCAN, and up to 1.1 and 1.7 too low (MgO), and seven faces' affinities 0.3 and 0.4 eV off on average, and up to 0.9 and 1.2; the surface energy is untested."}, "notes": ["The cut breaks 20.3 Mg–N (2.10 to 2.20 Å) bonds per nm², for the two new faces together.", "The slab is bare and stoichiometric. A learned potential (PET-OMat) chose its cut and starting positions, from which r²SCAN relaxed it, with its middle held. A reconstruction may have been missed.", "The values leave out spin–orbit coupling.", "The remaining notes are on the crystal's structure and ground state.", "The gap in r²SCAN is typically 20 to 30% too narrow, by our tests."], "values": {"surface_energy_J_per_m2": 1.61, "ionisation_energy_eV": 4.27, "electron_affinity_eV": 2.27, "ionisation_energy_hse06_eV": 4.69, "electron_affinity_hse06_eV": 2.03, "gap_at_face_eV": 2.0, "tensile_surface_stress_averaged_over_directions_N_per_m": -0.5, "outer_atoms_move_out_from_slab_middle_A": {"N": -0.04, "Mg": -0.19}}, "structure": {"cell": {"a": 9.463, "b": 6.16, "c": 5.681, "beta": 117.45}, "sites": [["Mg", "8f", 0.1642, 0.08, 0.0759], ["Ta", "4e", 0, 0.4109, 0.25], ["N", "4e", 0, 0.0994, 0.25], ["N", "8f", 0.156, 0.431, 0.0748]], "relaxed_in": "r²SCAN", "starting_structure": "a guess, made by putting other elements into another crystal's structure, and relaxing or resizing it with learned potentials", "slab": {"atoms": 60, "thickness_A": 24.8, "surface_cell": {"a": 5.65, "b": 5.68, "gamma": 112.7}}}, "ground_state": {"method": "r²SCAN", "program": "dft", "energy_above_hull_meV_per_atom": 0, "magnetic_order": "none"}, "run_times": {"this_property": ["The learned potential PET-OMat, first guess at the structure, which DFT may not use (12 atoms): 9 s on 4 vCPUs (AMD EPYC).", "The learned potential PET-OMat, screening and relaxations of candidate slabs, 3 runs (at most 128 atoms): from 67 s (1 face) to 3.1 min (14 faces) on 16 vCPUs, summing to 5.7 min.", "r²SCAN relaxation in a fixed cell, 6 runs (9 k-points, cell with vacuum): from 13 s (36 atoms, 6 steps) to 21 s (60 atoms, 4 steps) on 16 vCPUs (AMD EPYC), summing to 93 s.", "r²SCAN single point, 7 runs (cell with vacuum): from 8 s (36 atoms, 9 k-points) to 22 s (60 atoms, 16 k-points) on 16 vCPUs (AMD EPYC), summing to 1.8 min.", "r²SCAN single point, 5 runs: from 8 s (12 atoms, 96 k-points) to 15 s (36 atoms, 4 k-points, cell with vacuum) on 4 vCPUs (AMD EPYC), summing to 54 s.", "r²SCAN single point with band energies, 3 runs (60 atoms, 16 k-points, cell with vacuum): from 38 s (bands at 22 k-points) to 47 s (bands at 38 k-points) on 16 vCPUs (AMD EPYC), summing to 2.1 min.", "r²SCAN single point with band energies, 2 runs (12 atoms, bands at 1 k-point): 6 s (60 k-points) and 6 s (48 k-points) on 4 vCPUs (AMD EPYC).", "HSE06 single point with band energies (12 atoms, 60 k-points, bands at 5 k-points): 16 s on 16 vCPUs (AMD EPYC).", "HSE06 single point, 3 runs (36 atoms, cell with vacuum): from 25 s (4 k-points) to 36 s (9 k-points) on 16 vCPUs (AMD EPYC), summing to 91 s.", "Together these used 3.5 vCPU-hours.", "These runs were for 3 cuts of its faces together."]}}